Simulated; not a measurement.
{"formula": "Hg2SO4", "space_group": "P2/c", "property": "relaxed structure and ground state", "method": {"name": "PBE", "program": "VASP 6.6.1", "in_general": "The crystal is relaxed with density functional theory in VASP, a plane-wave PAW code, using PBE, a GGA functional, with spin. DFT starts from a learned potential's guess (PET-MAD or PET-OMat) where that lies near the starting structure, and from the starting structure too where the guess goes far. A few collinear magnetic orders are tried wherever a moment survives, and the relaxation keeps the starting symmetry unless such an order lowers it. All this is at 0 K, for perfectly ordered crystals, without zero-point energy, spin–orbit coupling, a Hubbard U or long-range dispersion forces. VASP gives the energies, forces and stresses, and our own optimiser moves the atoms and the cell, with the stress corrected for the finite cutoff."}, "structure": {"cell": {"a": 6.297, "b": 4.714, "c": 8.74, "beta": 92.33}, "sites": [["Hg", "4g", 0.3114, 0.0767, 0.0316], ["S", "2e", 0, 0.4259, 0.25], ["O", "4g", 0.0074, 0.2306, 0.1091], ["O", "4g", 0.1981, 0.4099, 0.7645]], "relaxed_in": "PBE", "starting_structure": "a measured one from the Crystallography Open Database", "before_relaxation": {"space_group": "P2/c", "cell": {"a": 6.277, "b": 4.429, "c": 8.36, "beta": 91.7}, "sites": [["Hg", "4g", 0.3068, 0.0529, 0.0203], ["S", "2e", 0, 0.4326, 0.25], ["O", "4g", 0.0038, 0.228, 0.1058], ["O", "4g", 0.1943, 0.3901, 0.7586]]}}, "values": {"volume_Å3_per_atom": 18.52, "density_g_per_cm3": 6.37, "formation_energy_eV_per_atom": -0.938, "band_gap_eV": 2.21, "least_direct_gap_eV": 2.68, "magnetic_order": "none"}, "measured": ["Measured at 295 K: a = 6.277 Å, b = 4.429 Å, c = 8.360 Å and β = 91.70° (Weil, Acta Crystallographica E, 2014; COD 2239823). The relaxed volume is 11.6% larger. In the measured cell, the relaxed fractional coordinates put every atom within 0.15 Å of its measured place."], "notes_on_the_results": {"notes": ["Relaxed Hg₂SO₄: space group P2/c, 14 atoms in the primitive cell, 18.52 Å³ per atom, 6.37 g/cm³", "Neighbours: Hg has 3 O (1 at 2.18, 1 at 2.73 and 1 at 2.88 Å) and 1 Hg at 2.56 Å [HgO₃, with angles of 71, 77 and 83°; 2 more O at 3.17 to 3.26 Å]. S has 4 O (2 at 1.47 and 2 at 1.54 Å). O1 has 1 S at 1.54 Å and 2 Hg at 2.18 and 2.73 Å. O2 has 1 S at 1.47 Å and 1 Hg at 2.88 Å (S–O–Hg 123°).", "The strongest bonds, judged by their lengths, form chains, and the shortest contact between those is Hg–O at 2.73 Å.", "Formation energy: −0.938 eV per atom, from simple cubic Hg (space group Pm-3m, not its usual form), orthorhombic S₈ (space group Fddd) and O₂ molecules.", "Magnetism: no moments survive from a start with parallel spins.", "Band gap (PBE): 2.21 eV, indirect, from the zone-boundary point k = (0.5, 0.5, 0) to the zone-boundary point k = (0.5, 0, 0). The least direct gap is 2.68 eV, at the zone-boundary point k = (0.5, 0, 0). Here k is in the reciprocal axes of the conventional cell."]}, "run_times": {"this_calculation": ["VASP, PBE single point (14 atoms, 24 k-points, spin-polarised, light settings): 45 s on 16 vCPUs (AMD EPYC).", "The learned potential PET-OMat, finite-difference Hessian to precondition DFT's relaxation, 2 runs (14 atoms): 8 to 10 s each on 4 vCPUs (AMD EPYC).", "VASP, PBE relaxation, 2 runs (14 atoms): 2.6 min (24 k-points, 6 steps) and 2.9 min (80 k-points, 3 steps) on 16 vCPUs (AMD EPYC).", "VASP, PBE single point with band energies (14 atoms, 36 k-points, bands at 137 k-points): 3.5 min on 16 vCPUs (Intel Xeon).", "Together these used 2.6 vCPU-hours."]}}